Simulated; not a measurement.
{"formula": "Sc4Ir5Zn", "space_group": "P4/mmm", "property": "Mössbauer parameters", "of": {"nucleus": "193Ir"}, "method": {"name": "r²SCAN", "program": "dft", "known_error": "These runs use's own PAW data, which differ from the ground state's."}, "notes": ["Spin–orbit coupling is left out, which can move the gradients at and beside Ir. In our tests it moved some heavy elements' by next to nothing, and Bi's in Bi₂Se₃ by over half."], "caution": "Some of these results are doubtful; see the notes after them.", "values": {"sites": {"Ir1": {"isomer_shift_mm_per_s": 1.11, "quadrupole_splitting_mm_per_s": null}, "Ir2": {"isomer_shift_mm_per_s": 1.12, "quadrupole_splitting_mm_per_s": 0.11, "Vzz_1e21_V_per_m2": 0.69, "asymmetry": 0, "Vzz_axis": "along c"}, "Ir3": {"isomer_shift_mm_per_s": -0.06, "quadrupole_splitting_mm_per_s": -1.55, "Vzz_1e21_V_per_m2": -10.0, "asymmetry": 0, "Vzz_axis": "along c (towards a neighbouring Ir)"}}, "mean_isomer_shift_mm_per_s": 0.64}, "structure": {"cell": {"a": 3.187, "c": 15.672}, "sites": [["Sc", "2g", 0, 0, 0.1037], ["Sc", "2g", 0, 0, 0.3109], ["Ir", "1c", 0.5, 0.5, 0], ["Ir", "2h", 0.5, 0.5, 0.2054], ["Ir", "2h", 0.5, 0.5, 0.4099], ["Zn", "1b", 0, 0, 0.5]], "relaxed_in": "r²SCAN", "starting_structure": "a calculated one from the Alexandria database"}, "ground_state": {"method": "r²SCAN", "program": "dft", "energy_above_hull_meV_per_atom": 0, "magnetic_order": "none"}, "notes_on_the_results": {"notes": ["The parameters are for atoms at rest. Velocities are for the γ ray of 73 keV. The splitting has the sign of eQVzz, for the ground level's tabulated quadrupole moment Q of +751 mb (Stone, IAEA, INDC(NDS)-0833, 2021). A site's number counts its element's sites in the structure's order.", "At Ir1 the calculation gives a quadrupole splitting of 0.00 mm/s, from Vzz = −0.028 along c and η = 0 (a coarser mesh of k-points changes it by 0.01 mm/s), with Vzz in 10²¹ V/m². The mesh changes the quadrupole splitting by more than its size, so it isn't given as a value.", "At Ir2, a coarser mesh of k-points changes the quadrupole splitting by 0.01 mm/s.", "By Löwdin's projections in the DFT code, Ir1's d orbitals hold 8.12 electrons, and dxy + dx²−y² − (dxz + dyz)/2 − dz² is −0.01, with z along the axis of Vzz; Ir2's d orbitals hold 8.12 electrons, and dxy + dx²−y² − (dxz + dyz)/2 − dz² is 0.00, with z along the axis of Vzz; Ir3's d orbitals hold 8.26 electrons, and dxy + dx²−y² − (dxz + dyz)/2 − dz² is −0.02, with z along the axis of Vzz. These counts move charge from anions to cations, so they compare only between sites with like neighbours, and to about 0.03 electron. A positive imbalance makes Vzz more positive, but uneven p orbitals, which aren't counted, often outweigh it.", "The isomer shift is against Ir metal, from the density at the nucleus by a straight line that is fitted to the measured shifts of 7 sites. So few sites make the known error itself unsure, and five of them are complex ions, which we calculated in salts of our own choice."]}, "run_times": {"this_property": ["r²SCAN single point with electric field gradients (10 atoms, 2,592 k-points): 66 s on 4 vCPUs (Intel Xeon).", "r²SCAN single point with electric field gradients on a coarser k-mesh as a check (10 atoms, 1,176 k-points): 44 s on 4 vCPUs (Intel Xeon).", "r²SCAN single point (10 atoms, 576 k-points): 28 s on 4 vCPUs (AMD EPYC).", "Together these used 9.2 vCPU-minutes."]}}